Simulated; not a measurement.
{"film": "Ru", "face": "Ru(0001)", "precursor": "Ru(cod)(CO)3", "co_reactants": ["O2", "H2"], "abbreviations": {"cod": "1,5-cyclooctadiene, C8H12"}, "about": "A calculated cycle of thermal atomic layer deposition (ALD), in growth on one face of the film itself, so it says nothing of nucleation on another material. Its values are calculated, and use a measurement only where they say so. The precursor and the process may never have been tried, and volatility wasn't calculated. * marks an adsorbed species, (g) a gas and (s) a solid. Formulas show which atoms are joined, and no multiple bonds.", "caveat": "In rev-vdW-DF2's tests of this slab with Cl, CO and an adatom, a finer k-mesh than the energies' moved an energy of adsorption by up to 0.01 eV (0.5%), a wider cell (where the site was the same) by 0.01 eV (0.6%), and more held layers by 0.07 eV (3.3%), where the percentages are of those energies' mean size.", "series": ["Thermal ALD on Ru(0001) with O2 and then H2, in which the metal's precursor changes", "Thermal ALD on Ru(0001) from Ru(cod)(CO)3, in which the co-reactant changes", "Thermal ALD from Ru(cod)(CO)3 and O2 and then H2, in which the film or its face changes"], "conditions": "Ru(cod)(CO)3 at 10 Pa for 2 s, then O2 at 100 Pa for 10 s, then H2 at 100 Pa for 10 s, each followed by 5 s in vacuum.", "method": {"slab": "The slab was cut from the crystal at rev-vdW-DF2's lattice (a = 2.711, c = 4.276 Å), and is 6.4 Å thick, with its lowest 50% of atoms held.", "dft": "Plane-wave PAW DFT in our DFT code. Each adsorbed fragment and each step was calculated alone on a slab about 11 to 14 Å wide. Learned potentials proposed poses and paths, and rev-vdW-DF2 gave the structures and the adsorbates' harmonic vibrations. r²SCAN+rVV10, optB88-vdW and RPBE are single points on those. optB88-vdW is close kin to rev-vdW-DF2, so their agreement shows little. RPBE has no dispersion, and can leave a molecule unbound on those structures, which acts as a false barrier to its landing, so its kinetics means little for bulky precursors.", "network": "The steps were listed by rule: the loss of each ligand, the scissions of small fragments, chosen transfers of H and of ligands, and the ways to volatile products. A step outside that list may be faster. A metal complex or silane that any of our cycles doses is taken only in the pose in which it lands, even where a step makes it on the face. Some have a form that is lower by 0.2 to about 2 eV, so such a step can be far too slow. A larger ligand breaks down only by the one or two routes that a rough search with the learned potential PET-MAD found easiest, and takes H in one order. That choice matters: for one Ru precursor, adding other cycles' carbon fragments cut the growth 7 to 600 times, and the precursor's own deposition thousands of times.", "rates": "Harmonic transition-state theory, on the adsorbates' own modes less a saddle's lowest, with those under 50 cm⁻¹ raised to that, and ideal gases with their full entropy. There's no tunnelling, and equivalent paths count once. Diffusion and a molecule's landing in its adsorbed state are assumed to have no barrier. An atom joins or leaves a solid, with no barrier, as a bare adatom. On a flat face a lone one usually lies well above the solid, so the last ligand may leave more easily at a real step or island. A metal atom can also do so with one of the face's O, as at a kink, and in a further run with one halogen. Either can give etching, which may or may not be real. Where DFT's layers of a compound film's own elements, or of Al or Zn, gather into islands, atoms also pass straight between those and the solids, which can speed etching as well as growth, though a step's values are a lone adatom's. Other atoms first have to leave theirs.", "simulation": "Our own mean-field rate equations, with 15 sites a nm² and nothing fitted to measurements, ran from the clean face for up to 100 cycles. Residues can go on building up for thousands, so even a growth that isn't marked as still changing may later fall, or stop. By-products never return, one with a metal, Si or B but no C or H leaves no faster than its vapour pressure in that functional allows (where it isn't also a reactant, and the calculated solids and 100 Pa of O2 can make it up; RPBE's is often many powers of ten above the others', and can give false etching), and the face keeps its structure. In a cycle, residues stay on top and block the face, and a solid that their chemical potentials favour is only noted. The precursor was also run by itself, on the steps that all its cycles on this face share, and once more with its metal's carbides, nitrides, oxides and phosphides free to grow and one atomic layer of the film within reach. Any carbon of its own can also become graphite, with no barrier, in a third such run, and in no other. In those three its own O, and its N except on a nitride, are crowded as its other fragments are. No other solid has a surface of its own, so the model can miss the growth of an oxide that ends a real window. The cycles ended sooner only where they repeated exactly, or were very slow to integrate. Any others are marked as still changing if their deposit varied by over 5% plus 0.005 atoms a nm² in the last 30, unless they swing. A swing's mean can depend on the time steps. Bare foreign adatoms that are under 1e-20 a site name no solid, unless the face also holds islands of them, or bare carbon chains.", "crowding": "A fragment's binding weakens as in DFT's layers of it, or of one with the same two or more atoms other than H, and steeply beyond the densest, which a small cell can make too sharp for a large ligand. Any other, and NH3, is raised by the layer's spreading pressure times its van der Waals footprint, and if it's volatile by at most its binding. Any attraction in DFT's layers is left out, unless single atoms gather into islands. A gas with a calculated vapour pressure counts as volatile above 1e-4 Pa, a sharp switch that can itself start or stop the growth. Only this cycle's own layers lend their curves, so another cycle on this face may crowd the same fragment differently. A molecule that may lie on top of the layer takes almost no room, so one that evaporates slowly can pile up past a layer. A metal complex's saddle is raised as its reactants are, and any other by the mean of its two sides. There are no hydrogen bonds between unlike species, so NH3 and H2O are hindered too much. In 5678 of our rev-vdW-DF2 calculations of a fragment or a saddle in a layer of another, made after this rule was chosen, the mean rise was 0.52 eV, and 0.80 eV by this rule, whose mean error was 0.50 eV (77% of the rises' mean size). 40% of those layers were of O, CO, Cl or F, and 75% on pure metals. A full layer can jam, since a step's products need their whole size in it, which can give a false lack of growth. Growth can be very sensitive to those sizes: making one residue 7% smaller cut one cycle's a hundredfold, and giving fragments that differ only in H their own sizes, in place of one, moved some onsets by over 200 K, in several functionals alike. The model also assumes that H crowds only H, that bare metal atoms crowd only each other, that a co-reactant's own O, N, halogen, Si, B, Al or Zn species crowd only each other (but for O beside a halide or oxide precursor), and that all the rest crowd each other. In DFT's layers those groups do crowd each other. The assumption stands in for a real layer's defects and for reactions on top of it, so the groups' amounts can add up to more than a real face holds. One further run has a single group. Where a layer was calculated in two cells, and its lone fragment binds more strongly in the wider one than in the narrower, that gain is left out, as is any smaller repulsion."}, "checks_against_measurements": ["This model missed our pass mark against published processes (70% of each outcome right, and temperatures within 50 K, better than guessing their median and 75% in order). So did an earlier version, whose cases guided its changes. It ran at its own doses, on flat faces, and is fitted to no case, but wasn't built blind to any. Growth counted, self-limited or not, at any temperature that the paper tried, unless one foreign solid stayed favoured. The figures are rev-vdW-DF2's. Its new cases are too few for a pass. Of 6 processes that grew the metal, it grew it in 3, but all of those are just old cases with one more dose. In 6 that grew an oxide or a nitride, it grew no metal, but nothing else either. For 7 precursors, its temperatures of decomposition were a mean 219 K from the published ones (42% of the absolute temperature; +162 K with its sign), or 120 K (23%; +40 K) if their carbon can become graphite, against 85 K for guessing their median. Many of the published ones are only upper bounds, and one is disputed. On the old cases, which are no test of the changes, it grew the metal in 19 of the 24 that did (RPBE in 4, and rev-vdW-DF2 in 2 if every adsorbate crowds every other), and wrongly in 3 of the 11 that didn't. It was off by 78 K (16%; +58 K) in 18 lowest reported temperatures of growth, against 47 K for guessing, and by 267 K (50%; +255 K) in 8 of decomposition, or 126 K (24%; +37 K) with graphite, against 86 K. Temperatures outside 50 to 650 °C count as those ends, and without graphite 9 of the 15 precursors didn't decompose below 650 °C. Most of the processes that grew the metal burn the ligands of Ru, Rh or Ir, and none confirms the model's growth from a chloride, or of a silicide or an aluminide.", "Against the tabulated enthalpies of 26 whole reactions of 12 precursors (halides, carbonyls and RuO₄), for each molecule of precursor, the mean absolute error was 1.57 eV (47% of the mean size) in rev-vdW-DF2, 1.59 (47%) in r²SCAN+rVV10, 1.94 (57%) in optB88-vdW and 1.76 (52%) in RPBE. Every one was too far uphill in every method, so the methods' spread doesn't show this error. VASP repeated three of them in all but RPBE, and was a further 0.05 to 0.36 eV uphill (2% to 13% of the error). In rev-vdW-DF2, 93 differences between them of over 0.3 eV (5.1 on average) were 15% off, and 95% had the right sign. So rev-vdW-DF2 missed our pass mark (0.5 eV and 15%). For 3 that burn two precursors' ligands, the mean absolute error was 5.53 eV (8.9% of the mean size) in rev-vdW-DF2, 4.46 (7.1%) in r²SCAN+rVV10, 5.67 (9.1%) in optB88-vdW and 4.88 (7.8%) in RPBE. So rev-vdW-DF2 missed our pass mark (the same).", "Against 15 barriers of small molecules on Ru, Rh, Ir and NiAl, derived from measurements (three are those of functionals that match molecular beams, one of them RPBE), the mean absolute error was 0.41 eV (46% of the mean size) in rev-vdW-DF2, 0.50 (55%) in r²SCAN+rVV10, 0.35 (39%) in optB88-vdW and 0.16 (18%) in RPBE. On average rev-vdW-DF2 put the 7 from the gas 0.56 eV (77%) too low, the 5 splittings on the surface 0.29 eV (31%) too low and the 3 recombinations 0.28 eV (22%) too high. In rev-vdW-DF2, 29 differences between them of over 0.2 eV (0.87 on average) were 58% off, and 86% had the right sign. So rev-vdW-DF2 missed our pass mark (0.2 eV and 25%, with differences under 50% off and 85% right in sign). RPBE met it. Trends between faces are barely tested. No measured case had a halogen, a precursor or a large ligand, or was on Mo or a silicide.", "Against 9 binding energies of H, O and small molecules on Ru, Rh and Ir, derived from measurements, the mean absolute error was 0.33 eV (29% of the mean size) in rev-vdW-DF2, 0.49 (43%) in r²SCAN+rVV10, 0.33 (29%) in optB88-vdW and 0.29 (25%) in RPBE. In rev-vdW-DF2, all of them were too strong. RPBE's error is mostly that of NH₃ and two alkanes, which it binds too weakly or not at all. In rev-vdW-DF2, 7 differences between them of over 0.2 eV (0.61 on average) were 25% off, and 100% had the right sign. So rev-vdW-DF2 missed our pass mark (0.2 eV and 25%, with differences under 50% off and 85% right in sign). Trends between faces are barely tested. No measured case had a halogen, a precursor or a large ligand, or was on Mo or a compound."], "this_network": {"fragments": 101, "steps": {"with a saddle": 169, "with no saddle on their lowest proposed path": 3, "with an estimated top": 5}, "layers": 11}, "how_steps_are_given": "Each functional's list is the reaction energy and the barrier (electronic, in eV), and log10 of the rate constant per second at 200, 300 and 400 °C. All are for the bare face, and count from reactants that lie apart, so crowding changes them. A rate is the constant times each reactant's coverage, and a landing's is for one site at its dose's pressure. The bonds and the prefactor are rev-vdW-DF2's, and the prefactor goes with the electronic barrier at 300 °C. The lists of fastest steps rank only scissions, chosen transfers and desorption, and not additions or most other reverse steps, which may be faster.", "cycle": {"simulation": "rev-vdW-DF2's at 350 °C", "outcome": "self-limited growth", "its last cycle's balance for each Ru atom, to two figures, without traces but with side reactions, which an endless supply of gas can make huge": "Ru(cod)(CO)3(g) + 11 O2(g) → Ru(s) + 8 CO2(g) + 3 CO(g) + 0.11 H2(g) + 5.9 H2O(g)", "route": "One closed route along that cycle's net flows, for one unit of Ru. Others run beside it, so its net reaction needn't be the balance. On balance this route takes up no H2.", "net": {"reaction": "Ru(cod)(CO)3(g) + 11 O2(g) → Ru(s) + 8 CO2(g) + 3 CO(g) + 6 H2O(g)", "electronic energy, and free energy at 200, 300 and 400 °C with each gas at 1 bar, in eV": {"rev-vdW-DF2": [-43.11, -46.47, -47.18, -47.89], "r²SCAN+rVV10": [-42.5, -45.86, -46.56, -47.27], "optB88-vdW": [-43.13, -46.5, -47.2, -47.91], "RPBE": [-43.08, -46.44, -47.15, -47.85]}, "agreement": "The functionals agree on the sign at 300 °C, where they differ by up to 0.64 eV, or 1% of its mean size.", "by_other_methods": {"about": "Enthalpy at 298 K, partly from measurement. The gases and the solid's free atoms are in each method, in Gaussians, with rev-vdW-DF2's vibrations. The atoms condense by their elements' measured enthalpies of sublimation (CRC Handbook, 2000), and a compound forms from its elements in rev-vdW-DF2. It has no spin–orbit coupling, whose lowering of a heavy atom would put deposition further downhill. No rate or simulation uses it. Against the tabulated enthalpies of 12 reductions of gaseous halides and oxides by H₂, the mean absolute error was 0.46 eV (20% of the mean size) in ωB97M-V, 0.55 (23%) in ωB97M(2) and 0.35 (15%) in CCSD(T). So ωB97M-V missed our pass mark (0.5 eV and 15%). On the 26 reactions by which the slabs' methods were checked, the mean absolute error was 0.72 eV (21% of the mean size) in ωB97M-V, 0.85 (25%) in ωB97M(2) and 0.32 (9.4%) in CCSD(T). On the 3 that burn ligands, the mean absolute error was 1.68 eV (2.7% of the mean size) in ωB97M-V, 1.68 (2.7%) in ωB97M(2) and 0.32 (2.1%) in CCSD(T) (on the 1 that gave a value). No scored case had Rh or Ir.", "enthalpy_at_25_°C_eV": {"CCSD(T)": -46.97, "ωB97M-V": -46.57, "ωB97M(2)": -45.85}}}, "doses": [{"dose": "Ru(cod)(CO)3", "sum": "Ru(cod)(CO)3(g) → Ru(s) + 2 CCHCHC* + 3 CO(g) + 4 H2(g)", "steps": [{"step": "Ru(cod)(CO)3(g) → Ru(cod)(CO)3*", "rev-vdW-DF2": [-4.11, 0.0, 3.7, 3.6, 3.6], "r²SCAN+rVV10": [-4.78, 0.0, 3.7, 3.6, 3.6], "optB88-vdW": [-3.94, 0.0, 3.7, 3.6, 3.6], "RPBE": [-1.34, 0.0, 3.7, 3.6, 3.6]}, {"step": "Ru(cod)(CO)3* → Ru(cod)(CO)2* + CO*", "rev-vdW-DF2": [-0.42, 0.06, 12.4, 12.5, 12.7], "r²SCAN+rVV10": [-0.41, 0.07, 12.2, 12.4, 12.6], "optB88-vdW": [-0.45, 0.0, 13.0, 13.1, 13.1], "RPBE": [-0.8, 0.0, 13.0, 13.1, 13.1], "bonds_at_the_saddle": "Ru–O 2.50 Å", "log10_prefactor": 13.1}, {"step": "Ru(cod)(CO)2* → Ru(cod)(CO)* + CO*", "rev-vdW-DF2": [-0.04, 0.49, 9.0, 9.9, 10.6], "r²SCAN+rVV10": [-0.02, 0.54, 8.5, 9.5, 10.2], "optB88-vdW": [-0.12, 0.34, 10.6, 11.2, 11.7], "RPBE": [-0.46, 0.23, 11.7, 12.2, 12.5], "bonds_at_the_saddle": "Ru–C 2.83 Å", "log10_prefactor": 14.2}, {"step": "Ru(cod)(CO)* → Ru(cod)* + CO*", "rev-vdW-DF2": [0.17, 0.29, 10.3, 10.7, 11.0], "r²SCAN+rVV10": [0.11, 0.22, 11.1, 11.4, 11.6], "optB88-vdW": [0.15, 0.31, 10.2, 10.6, 10.9], "RPBE": [0.15, 0.53, 7.8, 8.7, 9.3], "bonds_at_the_saddle": "Ru–O 2.52 Å", "log10_prefactor": 13.3}, {"step": "Ru(cod)* → Ru(cyclo[CCH2CH2CHCHCH2CH2CH])* + H*", "rev-vdW-DF2": [-0.49, 0.21, 11.7, 11.9, 12.0], "r²SCAN+rVV10": [-0.56, 0.21, 11.7, 11.9, 12.0], "optB88-vdW": [-0.36, 0.32, 10.6, 11.0, 11.2], "RPBE": [-0.09, 0.35, 10.3, 10.7, 11.0], "bonds_at_the_saddle": "C–H 1.53 Å", "log10_prefactor": 13.7}, {"step": "Ru(cyclo[CCH2CH2CHCHCH2CH2CH])* → Ru* + cyclo[CCH2CH2CHCHCH2CH2CH]*", "note": "Its top isn't a converged saddle, but is held where a learned potential's was.", "rev-vdW-DF2": [-0.08, 1.02, 2.7, 4.5, 5.8], "r²SCAN+rVV10": [-0.18, 1.01, 2.8, 4.5, 5.8], "optB88-vdW": [0.08, 1.02, 2.7, 4.5, 5.8], "RPBE": [0.38, 1.38, -1.1, 1.3, 3.1], "log10_prefactor": 13.4}, {"step": "cyclo[CCH2CH2CHCHCH2CH2CH]* → cyclo[CCCH2CH2CHCHCH2CH2]* + H*", "rev-vdW-DF2": [-0.56, 0.07, 13.0, 13.1, 13.1], "r²SCAN+rVV10": [-0.59, 0.08, 13.0, 13.1, 13.1], "optB88-vdW": [-0.55, 0.08, 13.0, 13.1, 13.1], "RPBE": [-0.55, 0.06, 13.0, 13.1, 13.1], "bonds_at_the_saddle": "C–H 1.49 Å", "log10_prefactor": 13.7}, {"step": "cyclo[CCCH2CH2CHCHCH2CH2]* → cyclo[CCCH2CH2CHCHCH2CH]* + H*", "rev-vdW-DF2": [-0.34, 0.29, 11.2, 11.5, 11.8], "r²SCAN+rVV10": [-0.36, 0.3, 11.1, 11.4, 11.7], "optB88-vdW": [-0.2, 0.44, 9.6, 10.2, 10.7], "RPBE": [-0.14, 0.49, 9.1, 9.8, 10.3], "bonds_at_the_saddle": "C–H 1.57 Å", "log10_prefactor": 14.1}, {"step": "cyclo[CCCH2CH2CHCHCH2CH]* → cyclo[CCCH2CH2CCHCH2CH]* + H*", "rev-vdW-DF2": [-0.15, 0.31, 11.0, 11.4, 11.7], "r²SCAN+rVV10": [-0.15, 0.32, 10.8, 11.3, 11.6], "optB88-vdW": [-0.11, 0.34, 10.6, 11.1, 11.4], "RPBE": [-0.08, 0.37, 10.3, 10.9, 11.2], "bonds_at_the_saddle": "C–H 1.64 Å", "log10_prefactor": 14.1}, {"step": "cyclo[CCCH2CH2CCHCH2CH]* → cyclo[CCCH2CH2CCCH2CH]* + H*", "rev-vdW-DF2": [-0.38, 0.26, 11.3, 11.7, 11.9], "r²SCAN+rVV10": [-0.47, 0.22, 11.8, 12.1, 12.3], "optB88-vdW": [-0.32, 0.32, 10.7, 11.2, 11.5], "RPBE": [-0.32, 0.32, 10.8, 11.2, 11.5], "bonds_at_the_saddle": "C–H 1.50 Å", "log10_prefactor": 14.0}, {"step": "cyclo[CCCH2CH2CCCH2CH]* → CCH2CH2CCCH2CHC*", "rev-vdW-DF2": [-0.95, 0.44, 8.4, 9.2, 9.7], "r²SCAN+rVV10": [-1.05, 0.43, 8.5, 9.3, 9.8], "optB88-vdW": [-0.97, 0.46, 8.2, 9.0, 9.6], "RPBE": [-1.09, 0.41, 8.7, 9.4, 9.9], "bonds_at_the_saddle": "C–C 1.92 Å", "log10_prefactor": 13.0}, {"step": "CCH2CH2CCCH2CHC* → CCH2CH2CCCHCHC* + H*", "rev-vdW-DF2": [-0.16, 0.68, 7.8, 8.8, 9.5], "r²SCAN+rVV10": [-0.22, 0.69, 7.8, 8.8, 9.5], "optB88-vdW": [-0.06, 0.84, 6.2, 7.4, 8.4], "RPBE": [-0.02, 0.82, 6.4, 7.6, 8.5], "bonds_at_the_saddle": "C–H 1.55 Å", "log10_prefactor": 14.8}, {"step": "CCH2CH2CCCHCHC* → CCHCH2CCCHCHC* + H*", "rev-vdW-DF2": [-0.14, 0.5, 8.7, 9.5, 10.0], "r²SCAN+rVV10": [-0.2, 0.46, 9.1, 9.8, 10.3], "optB88-vdW": [-0.07, 0.58, 7.8, 8.8, 9.4], "RPBE": [0.02, 0.67, 6.9, 8.0, 8.7], "bonds_at_the_saddle": "C–H 1.56 Å", "log10_prefactor": 13.9}, {"step": "CCHCH2CCCHCHC* → CCH2CHC* + CCHCHC*", "rev-vdW-DF2": [-0.5, 0.86, 4.6, 6.2, 7.2], "r²SCAN+rVV10": [-0.59, 0.9, 4.2, 5.8, 6.9], "optB88-vdW": [-0.45, 0.92, 4.1, 5.7, 6.8], "RPBE": [-0.54, 0.88, 4.4, 6.0, 7.0], "bonds_at_the_saddle": "C–C 1.90 Å", "log10_prefactor": 13.7}, {"step": "CCH2CHC* → CCHCHC* + H*", "rev-vdW-DF2": [-0.41, 0.36, 10.3, 10.8, 11.1], "r²SCAN+rVV10": [-0.47, 0.34, 10.6, 11.0, 11.3], "optB88-vdW": [-0.33, 0.46, 9.3, 9.9, 10.4], "RPBE": [-0.29, 0.48, 9.1, 9.8, 10.3], "bonds_at_the_saddle": "C–H 1.50 Å", "log10_prefactor": 14.0}, {"step": "CO* → CO(g)", "times": "3", "rev-vdW-DF2": [2.03, 2.03, -5.3, -1.7, 0.8], "r²SCAN+rVV10": [2.22, 2.22, -7.3, -3.4, -0.6], "optB88-vdW": [1.99, 1.99, -4.8, -1.3, 1.1], "RPBE": [1.65, 1.65, -1.2, 1.7, 3.7], "log10_prefactor": 16.2}, {"step": "2 H* → H2*, with no saddle by assumption", "times": "4", "note": "Many starts of H2* fell apart as they relaxed on the learned potential PET-MAD, so the simulation lets it split and rejoin with no saddle, beside any path that has one. DFT didn't test that.", "reaction_energy_eV": {"rev-vdW-DF2": 0.71, "r²SCAN+rVV10": 0.77, "optB88-vdW": 0.67, "RPBE": 0.66}}, {"step": "H2* → H2(g)", "times": "4", "rev-vdW-DF2": [0.52, 0.52, 9.1, 9.9, 10.5], "r²SCAN+rVV10": [0.69, 0.69, 7.3, 8.5, 9.3], "optB88-vdW": [0.44, 0.44, 9.9, 10.6, 11.1], "RPBE": [0.28, 0.28, 11.6, 12.0, 12.3], "log10_prefactor": 14.5}, {"step": "Ru* → Ru(s)", "reaction_energy_eV": {"rev-vdW-DF2": -1.34, "r²SCAN+rVV10": -1.37, "optB88-vdW": -1.26, "RPBE": -1.24}}]}, {"dose": "O2", "sum": "2 CCHCHC* + 11 O2(g) → 8 CO2(g) + 2 H2(g) + 6 O*", "steps": [{"step": "CCHCHC* → CHCHC* + C*", "times": "2", "rev-vdW-DF2": [0.28, 1.3, -0.4, 1.9, 3.6], "r²SCAN+rVV10": [0.14, 1.3, -0.4, 2.0, 3.6], "optB88-vdW": [0.3, 1.33, -0.7, 1.7, 3.4], "RPBE": [0.34, 1.35, -1.0, 1.5, 3.2], "bonds_at_the_saddle": "C–C 2.00 Å", "log10_prefactor": 13.4}, {"step": "CHCHC* → CCHC* + H*", "times": "2", "rev-vdW-DF2": [0.09, 0.65, 7.6, 8.6, 9.3], "r²SCAN+rVV10": [0.06, 0.66, 7.5, 8.5, 9.2], "optB88-vdW": [0.17, 0.73, 6.7, 7.9, 8.7], "RPBE": [0.14, 0.7, 7.0, 8.1, 8.9], "bonds_at_the_saddle": "C–H 1.67 Å", "log10_prefactor": 14.3}, {"step": "CCHC* → CHC* + C*", "times": "2", "rev-vdW-DF2": [-0.33, 0.91, 4.3, 5.9, 7.1], "r²SCAN+rVV10": [-0.47, 0.86, 4.7, 6.3, 7.4], "optB88-vdW": [-0.3, 0.95, 3.9, 5.6, 6.8], "RPBE": [-0.27, 0.96, 3.7, 5.5, 6.7], "bonds_at_the_saddle": "C–C 1.90 Å", "log10_prefactor": 13.9}, {"step": "O2(g) → O2*", "times": "11", "rev-vdW-DF2": [-1.0, 0.0, 5.2, 5.1, 5.1], "r²SCAN+rVV10": [-0.82, 0.0, 5.2, 5.1, 5.1], "optB88-vdW": [-1.02, 0.0, 5.2, 5.1, 5.1], "RPBE": [-0.36, 0.0, 5.2, 5.0, 4.7]}, {"step": "CHC* → CH* + C*", "times": "2", "rev-vdW-DF2": [-0.3, 1.04, 2.1, 3.9, 5.3], "r²SCAN+rVV10": [-0.41, 1.07, 1.8, 3.7, 5.1], "optB88-vdW": [-0.32, 1.03, 2.2, 4.0, 5.4], "RPBE": [-0.26, 1.05, 2.0, 3.9, 5.2], "bonds_at_the_saddle": "C–C 2.12 Å", "log10_prefactor": 13.1}, {"step": "O2* → 2 O*, with no saddle by assumption", "times": "11", "note": "Many starts of O2* fell apart as they relaxed on the learned potential PET-MAD, so the simulation lets it split and rejoin with no saddle, beside any path that has one. DFT didn't test that.", "reaction_energy_eV": {"rev-vdW-DF2": -5.12, "r²SCAN+rVV10": -5.59, "optB88-vdW": -5.11, "RPBE": -4.73}}, {"step": "CH* → C* + H*", "times": "2", "rev-vdW-DF2": [0.05, 0.84, 5.2, 6.6, 7.6], "r²SCAN+rVV10": [-0.04, 0.82, 5.4, 6.8, 7.8], "optB88-vdW": [0.11, 0.9, 4.6, 6.1, 7.2], "RPBE": [0.12, 0.9, 4.7, 6.2, 7.2], "bonds_at_the_saddle": "C–H 1.62 Å", "log10_prefactor": 14.1}, {"step": "C* + O* → CO*", "times": "8", "rev-vdW-DF2": [0.25, 2.28, -10.4, -6.1, -3.2], "r²SCAN+rVV10": [0.44, 2.51, -12.7, -8.1, -4.8], "optB88-vdW": [0.18, 2.3, -10.6, -6.3, -3.3], "RPBE": [-0.21, 2.21, -9.6, -5.5, -2.6], "bonds_at_the_saddle": "C–O 1.77 Å", "log10_prefactor": 13.9}, {"step": "CO* + O* → CO2*", "times": "8", "rev-vdW-DF2": [1.39, 1.67, -4.9, -1.8, 0.4], "r²SCAN+rVV10": [1.45, 1.85, -6.7, -3.3, -0.9], "optB88-vdW": [1.46, 1.68, -5.0, -1.9, 0.3], "RPBE": [1.5, 1.68, -4.9, -1.8, 0.3], "bonds_at_the_saddle": "O–C 1.69 Å", "log10_prefactor": 12.9}, {"step": "CO2* → CO2(g)", "times": "8", "rev-vdW-DF2": [0.5, 0.5, 10.9, 11.8, 12.4], "r²SCAN+rVV10": [0.74, 0.74, 8.3, 9.7, 10.6], "optB88-vdW": [0.45, 0.45, 11.4, 12.2, 12.8], "RPBE": [-0.37, 0.0, 13.0, 13.1, 13.1], "log10_prefactor": 16.2}, {"step": "2 H* → H2*, with no saddle by assumption", "times": "2", "values": "as above"}, {"step": "H2* → H2(g)", "times": "2", "values": "as above"}]}, {"dose": "H2", "sum": "6 H2(g) + 6 O* → 6 H2O(g)", "steps": [{"step": "H2(g) → H2*", "times": "6", "rev-vdW-DF2": [-0.52, 0.0, 5.8, 5.7, 5.7], "r²SCAN+rVV10": [-0.69, 0.0, 5.8, 5.7, 5.7], "optB88-vdW": [-0.44, 0.0, 5.8, 5.7, 5.7], "RPBE": [-0.28, 0.0, 5.8, 5.7, 5.7]}, {"step": "H2* → 2 H*, with no saddle by assumption", "times": "6", "note": "Many starts of H2* fell apart as they relaxed on the learned potential PET-MAD, so the simulation lets it split and rejoin with no saddle, beside any path that has one. DFT didn't test that.", "reaction_energy_eV": {"rev-vdW-DF2": -0.71, "r²SCAN+rVV10": -0.77, "optB88-vdW": -0.67, "RPBE": -0.66}}, {"step": "H* + O* → OH*", "times": "12", "rev-vdW-DF2": [0.73, 1.64, -3.7, -0.7, 1.5], "r²SCAN+rVV10": [0.81, 1.77, -5.1, -1.8, 0.5], "optB88-vdW": [0.7, 1.64, -3.7, -0.7, 1.5], "RPBE": [0.67, 1.62, -3.5, -0.5, 1.6], "bonds_at_the_saddle": "O–H 1.33 Å", "log10_prefactor": 13.8}, {"step": "2 OH* → H2O* + O*", "times": "6", "rev-vdW-DF2": [-0.2, 0.33, 9.9, 10.3, 10.6], "r²SCAN+rVV10": [-0.18, 0.43, 8.9, 9.5, 10.0], "optB88-vdW": [-0.21, 0.33, 9.9, 10.4, 10.7], "RPBE": [-0.39, 0.18, 11.5, 11.7, 11.8], "bonds_at_the_saddle": "O–H 1.30 Å, H–O 1.16 Å", "log10_prefactor": 13.3}, {"step": "H2O* → H2O(g)", "times": "6", "rev-vdW-DF2": [0.61, 0.61, 9.0, 9.9, 10.6], "r²SCAN+rVV10": [0.74, 0.74, 7.6, 8.8, 9.6], "optB88-vdW": [0.61, 0.61, 9.0, 10.0, 10.6], "RPBE": [0.17, 0.17, 13.0, 13.1, 13.1], "log10_prefactor": 15.3}]}]}, "competing_reactions": {"fastest_steps_of_each_reactant_and_ligand": {"Ru(cod)(CO)3*": [{"step": "Ru(cod)(CO)3* → Ru(cod)(CO)2* + CO*", "values": "as above"}, {"step": "Ru(cod)(CO)3* → Ru(cyclo[CCH2CH2CHCHCH2CH2CH])(CO)3* + H*", "rev-vdW-DF2": [-0.36, 0.36, 10.6, 11.0, 11.3], "r²SCAN+rVV10": [-0.44, 0.35, 10.8, 11.1, 11.4], "optB88-vdW": [-0.15, 0.51, 9.0, 9.7, 10.2], "RPBE": [0.13, 0.68, 7.2, 8.2, 8.9], "bonds_at_the_saddle": "C–H 1.52 Å", "log10_prefactor": 14.2}, {"step": "Ru(cod)(CO)3* + O* → Ru(cyclo[CCH2CH2CHCHCH2CH2CH])(CO)3* + OH*", "note": "Its top isn't a converged saddle, but is held where a learned potential's was.", "rev-vdW-DF2": [0.37, 1.99, -5.5, -2.0, 0.5], "r²SCAN+rVV10": [0.36, 2.07, -6.3, -2.7, -0.1], "optB88-vdW": [0.54, 2.03, -5.9, -2.3, 0.2], "RPBE": [0.8, 2.11, -6.8, -3.0, -0.4], "log10_prefactor": 15.5}, {"step": "Ru(cod)(CO)3* → Ru(cod)(CO)3(g)", "rev-vdW-DF2": [4.11, 4.11, -23.3, -15.6, -10.2], "r²SCAN+rVV10": [4.78, 4.78, -30.4, -21.5, -15.3], "optB88-vdW": [3.94, 3.94, -21.4, -14.1, -8.9], "RPBE": [1.34, 1.34, 6.3, 8.8, 10.5], "log10_prefactor": 20.6}], "O2*": [{"step": "O2* → 2 O*", "note": "Its lowest proposed path had no saddle. Any further barrier is the height of a pose on that path over the lowest one.", "rev-vdW-DF2": [-5.12, 0.0, 13.0, 13.1, 13.1], "r²SCAN+rVV10": [-5.59, 0.0, 13.0, 13.1, 13.1], "optB88-vdW": [-5.11, 0.0, 13.0, 13.1, 13.1], "RPBE": [-4.73, 0.0, 13.0, 13.1, 13.1], "log10_prefactor": 13.1}, {"step": "O2* → O2(g)", "rev-vdW-DF2": [1.0, 1.0, 5.8, 7.5, 8.7], "r²SCAN+rVV10": [0.82, 0.82, 7.7, 9.1, 10.1], "optB88-vdW": [1.02, 1.02, 5.5, 7.3, 8.5], "RPBE": [0.36, 0.36, 12.6, 13.1, 13.1], "log10_prefactor": 16.3}], "H2*": [{"step": "H2* → 2 H*", "rev-vdW-DF2": [-0.71, 0.04, 13.0, 13.1, 13.1], "r²SCAN+rVV10": [-0.77, 0.02, 13.0, 13.1, 13.1], "optB88-vdW": [-0.67, 0.05, 13.0, 13.1, 13.1], "RPBE": [-0.66, 0.04, 13.0, 13.1, 13.1], "bonds_at_the_saddle": "H–H 1.18 Å", "log10_prefactor": 13.4}, {"step": "H2* → H2(g)", "values": "as above"}], "cod*": [{"step": "cod* → cyclo[CCH2CH2CHCHCH2CH2CH]* + H*", "rev-vdW-DF2": [-0.43, 0.15, 12.5, 12.6, 12.7], "r²SCAN+rVV10": [-0.47, 0.15, 12.5, 12.6, 12.7], "optB88-vdW": [-0.38, 0.2, 12.0, 12.2, 12.4], "RPBE": [-0.34, 0.22, 11.8, 12.0, 12.2], "bonds_at_the_saddle": "C–H 1.54 Å", "log10_prefactor": 14.0}, {"step": "cod* + O* → cyclo[CCH2CH2CHCHCH2CH2CH]* + OH*", "rev-vdW-DF2": [0.3, 1.26, 1.0, 3.1, 4.7], "r²SCAN+rVV10": [0.33, 1.35, -0.1, 2.3, 4.0], "optB88-vdW": [0.32, 1.28, 0.7, 2.9, 4.5], "RPBE": [0.33, 1.28, 0.7, 2.9, 4.5], "bonds_at_the_saddle": "C–H 1.47 Å, H–O 1.27 Å", "log10_prefactor": 14.2}, {"step": "cod* → cod(g)", "rev-vdW-DF2": [2.36, 2.36, -7.3, -2.7, 0.5], "r²SCAN+rVV10": [2.85, 2.85, -12.5, -7.0, -3.1], "optB88-vdW": [2.04, 2.04, -3.9, 0.2, 3.0], "RPBE": [0.11, 0.11, 13.0, 13.1, 13.1], "log10_prefactor": 18.1}], "CO*": [{"step": "CO* → CO(g)", "values": "as above"}, {"step": "CO* → C* + O*", "rev-vdW-DF2": [-0.25, 2.03, -8.7, -5.1, -2.5], "r²SCAN+rVV10": [-0.44, 2.07, -9.1, -5.4, -2.8], "optB88-vdW": [-0.18, 2.13, -9.8, -5.9, -3.2], "RPBE": [0.21, 2.42, -12.9, -8.5, -5.4], "bonds_at_the_saddle": "C–O 1.77 Å", "log10_prefactor": 12.8}]}, "the_precursor_alone": {"about": "One dose and purge of the precursor on the clean face at 400 °C, in rev-vdW-DF2's simulation.", "gases_given_off_less_taken_up_per_nm2": {"H2(g)": 8.8, "CO(g)": 6.6, "Ru(cod)(CO)3(g)": -2.2}, "left_on_each_nm2": {"CCHCHC*": 4.3, "CCHC*": 0.15}, "one_of_its_routes": "Ru(cod)(CO)3(g) → Ru(s) + 2 CCHCHC* + 3 CO(g) + 4 H2(g)", "steps": [{"step": "Ru(cod)(CO)3(g) → Ru(cod)(CO)3*", "values": "as above"}, {"step": "Ru(cod)(CO)3* → Ru(cod)(CO)2* + CO*", "values": "as above"}, {"step": "Ru(cod)(CO)2* → Ru(cod)(CO)* + CO*", "values": "as above"}, {"step": "Ru(cod)(CO)* → Ru(cod)* + CO*", "values": "as above"}, {"step": "Ru(cod)* → Ru(cyclo[CCH2CH2CHCHCH2CH2CH])* + H*", "values": "as above"}, {"step": "Ru(cyclo[CCH2CH2CHCHCH2CH2CH])* → Ru* + cyclo[CCH2CH2CHCHCH2CH2CH]*", "values": "as above"}, {"step": "cyclo[CCH2CH2CHCHCH2CH2CH]* → cyclo[CCCH2CH2CHCHCH2CH2]* + H*", "values": "as above"}, {"step": "cyclo[CCCH2CH2CHCHCH2CH2]* → cyclo[CCCH2CH2CHCHCH2CH]* + H*", "values": "as above"}, {"step": "cyclo[CCCH2CH2CHCHCH2CH]* → cyclo[CCCH2CH2CCHCH2CH]* + H*", "values": "as above"}, {"step": "cyclo[CCCH2CH2CCHCH2CH]* → cyclo[CCCH2CH2CCCH2CH]* + H*", "values": "as above"}, {"step": "cyclo[CCCH2CH2CCCH2CH]* → CCH2CH2CCCH2CHC*", "values": "as above"}, {"step": "CCH2CH2CCCH2CHC* → CCH2CH2CCCHCHC* + H*", "values": "as above"}, {"step": "CCH2CH2CCCHCHC* → CCHCH2CCCHCHC* + H*", "values": "as above"}, {"step": "CCHCH2CCCHCHC* → CCH2CHC* + CCHCHC*", "values": "as above"}, {"step": "CCH2CHC* → CCHCHC* + H*", "values": "as above"}, {"step": "CO* → CO(g)", "times": "3", "values": "as above"}, {"step": "2 H* → H2*, with no saddle by assumption", "times": "4", "values": "as above"}, {"step": "H2* → H2(g)", "times": "4", "values": "as above"}, {"step": "Ru* → Ru(s)", "values": "as above"}]}, "by_thermodynamics": {"about": "Each reactant's most favourable overall reaction by itself or with the film, whatever its rate, among the calculated solids and this network's gases, by rev-vdW-DF2's free energy at 300 °C.", "Ru(cod)(CO)3": {"reaction": "Ru(cod)(CO)3(g) → Ru(s) + 13/2 C(s) + 3/2 CO2(g) + 3 CH4(g)", "electronic energy, and free energy at 200, 300 and 400 °C with each gas at 1 bar, in eV": {"rev-vdW-DF2": [-4.5, -6.75, -7.18, -7.59], "r²SCAN+rVV10": [-4.63, -6.88, -7.31, -7.72], "optB88-vdW": [-4.47, -6.72, -7.14, -7.55], "RPBE": [-4.09, -6.34, -6.77, -7.18]}, "agreement": "The functionals agree on the sign at 300 °C, where they differ by up to 0.54 eV, or 8% of its mean size."}, "O2": {"reaction": "Ru(s) + O2(g) → RuO2(s)", "electronic energy, and free energy at 200, 300 and 400 °C with each gas at 1 bar, in eV": {"rev-vdW-DF2": [-3.52, -2.56, -2.37, -2.18], "r²SCAN+rVV10": [-3.73, -2.77, -2.58, -2.4], "optB88-vdW": [-3.79, -2.83, -2.64, -2.45], "RPBE": [-2.5, -1.54, -1.35, -1.16]}, "agreement": "The functionals agree on the sign at 300 °C, where they differ by up to 1.29 eV, or 58% of its mean size."}, "H2": "none"}, "decomposition_in_the_gas": {"method": "Single points in Gaussian bases in our DFT code, on PBE0-D3(BJ) structures, for the single steps that a search with the learned potential OrbMol-v2 found likeliest. Saddles have transition-state theory's rates, and bonds that break without one a ceiling, from rejoining at every collision. The rates are for 10 Pa of the vapour in 100 Pa of N2, and are forward ones alone, so less is lost where the products rejoin. Surfaces, chains and routes of several steps aren't counted, and can be far faster. Against 5 measured rates of silanes' and aluminium alkyls' eliminations at high pressure, the rates were off by a mean factor of 18.1 in ωB97M-V, 19.8 in PBE0-D3(BJ) and 86.0 in r²SCAN-D4. As free-energy barriers, in ωB97M-V, 8 differences between them of over 0.2 eV (0.68 on average) were 29% off, and 100% had the right sign. So ωB97M-V missed our pass mark (tenfold, with differences under 50% off and 85% right in sign). No transition metal's rate was checked, nor the slowing at low pressure. These rates aren't in the simulation.", "Ru(cod)(CO)3": {"fastest_at_400_°C": "Ru(cod)(CO)3 → Ru(cod)(CO)2 + CO", "doubts": ["A cyclic diene can pass its hydrogens to the metal and on to another ligand, or lose them as H2, in several steps, which the total lacks."], "log10 of a ceiling on the calculated channels' forward rate per second at 200, 300 and 400 °C": {"ωB97M-V": [3.3, 5.7, 6.6], "PBE0-D3(BJ)": [1.6, 4.5, 6.2], "r²SCAN-D4": [1.6, 4.5, 6.2], "ωB97M(2)": [2.2, 5.0, 6.4], "CCSD(T)": [3.5, 5.8, 6.6]}}, "O2": {"fastest_at_400_°C": "O2 → 2 O", "log10 of a ceiling on the calculated channels' forward rate per second at 200, 300 and 400 °C": {"ωB97M-V": [-48.3, -38.7, -32.0], "PBE0-D3(BJ)": [-49.1, -39.4, -32.5], "r²SCAN-D4": [-51.4, -41.2, -34.1], "ωB97M(2)": [-47.9, -38.4, -31.7], "CCSD(T)": [-45.8, -36.6, -30.2]}}, "H2": {"fastest_at_400_°C": "H2 → 2 H", "log10 of a ceiling on the calculated channels' forward rate per second at 200, 300 and 400 °C": {"ωB97M-V": [-39.8, -31.6, -25.8], "PBE0-D3(BJ)": [-38.0, -30.1, -24.5], "r²SCAN-D4": [-39.4, -31.3, -25.6], "ωB97M(2)": [-39.8, -31.6, -25.8], "CCSD(T)": [-40.2, -31.9, -26.1]}}}}, "simulated_growth": {"about": "Simulated every 25 °C. Growth is the metal's atoms a nm² in the last cycle, and counts from 0.15. It's unlimited, as in chemical vapour deposition, if it's over 30 or if a dose of the precursor by itself still deposits over a quarter as much after 200 to 1,900 s of it, on the shared steps, which lack any traps or routes that this cycle's add. That deposit may then still be changing, by tenfold or more. What one reactant deposits otherwise is named at about that share, and etching is a net loss of the metal. Such rates assume an endless supply of gas. Self-limited growth needn't be saturated, since the cycle may clear the residues that stop a reactant by itself. A window is where growth is self-limited, the metal's share of the deposit is within 9 at.% of the film's, the precursor doesn't go on depositing with its residues, and no foreign solid is named. One is named only if it's favoured at the end of every dose (in unlimited growth, of the precursor's), among the elements and the incomplete set of compounds, nearly all binary, that were calculated. The face also has to hold over one atom a nm² of each of its foreign elements, even if only in whole ligands, so a solid may be favoured within a window too. Of several, the one that gains most for each of its atoms is named, though another may be more stable. Where the cycles swing, and no solid passes that test in all of them, one that passes it in over half of them is named. All four functionals put every checked deposition from a halide, a carbonyl or RuO4 too far uphill, by about half of its enthalpy's mean size, so a lack of growth, or etching, may be false even where they agree.", "doubt": "The precursor's carbon has no sink in the model's main runs, so any that stays shuts the face, and limits the growth by assumption. A lack of deposition by the precursor alone, or a window's upper end, is therefore no sign that it's stable. In the other limit, if its carbon can also become graphite with no barrier, which may be too easy, the precursor alone first goes on depositing at 325 °C in rev-vdW-DF2. Only bare C atoms and chains become graphite, so any other fragments can jam the face, and delay that by over 100 K. RuO2 leaves as fast as its vapour pressure in the model allows at 500 °C in RPBE. That rate is an upper bound, and the pressure can be several powers of ten off, so any etching, onset or end of growth there is unsure. At 300 °C in rev-vdW-DF2; 325 to 375 °C in optB88-vdW; 350 to 400 °C in RPBE the cycles don't settle, but swing, and their mean is given. Such swings need the model's uniform layer, and may not be real. Up to 400 °C the film is etched as RuO4 in only some functionals (375 °C in RPBE), so that may be their error. Whether rev-vdW-DF2 has a window rests on which adsorbates are assumed to crowd each other.", "rev-vdW-DF2": {"outcomes": {"50 to 125 °C": "no growth of Ru, with solid RuO2 favoured", "150 to 175 °C": "no growth of Ru", "200 to 275 °C": "no growth of Ru, with solid C favoured", "300 to 650 °C": "self-limited growth"}, "°C": [100, 150, 200, 250, 300, 350, 400], "Ru in a cycle": [0, 0, 0, 0, 1.3, 2.2, 2.2], "Ru from the precursor alone, with no sink for its carbon": [0, 0, 0, 0, 0, 0, 0], "Ru from the precursor alone, if its residues can form solids, and its carbon graphite, with no barrier": [0, 0, 0, 0, 0, 2.2, 2.7], "where_the_layer_swings_from_cycle_to_cycle_so_that_the_last_ones'_mean_is_given": "300 °C", "C left in broken ligands by its first dose": [12, 17, 18, 18, 18, 18, 18], "at_275_°C_where_the_cycles_give_no_growth": {"left_on_each_nm2": {"CCHCHC*": 4.3, "O*": 3.8}, "most_limiting_step": "CCHCHC* → CHCHC* + C*, in the dose and purge of O2. Its barrier on the bare face is 1.30 eV. Made ten times faster both ways, it raises the growth a few cycles later from 0.0014 to 0.25, the most of 39 tried that pile up no residue. Over the last 20 of 200 more cycles the mean growth is 1.2 with that haste, and 0.0014 without."}}, "r²SCAN+rVV10": {"outcomes": {"50 to 175 °C": "no growth of Ru, with solid RuO2 favoured", "200 °C": "no growth of Ru", "225 to 300 °C": "no growth of Ru, with solid C favoured", "325 to 650 °C": "self-limited growth"}, "°C": [100, 150, 200, 250, 300, 350, 400], "Ru in a cycle": [0, 0, 0, 0, 0.0051, 2.2, 2.2], "Ru from the precursor alone, with no sink for its carbon": [0.012, 0, 0, 0, 0, 0, 0], "Ru from the precursor alone, if its residues can form solids, and its carbon graphite, with no barrier": [0.012, 0, 0, 0, 0, 2.2, 2.3], "C left in broken ligands by its first dose": [11, 13, 18, 18, 18, 18, 18], "at_300_°C_where_the_cycles_give_no_growth": {"left_on_each_nm2": {"CCHCHC*": 4.3, "O*": 3.8, "CCHC*": 0.061}, "most_limiting_step": "CH3* + H* → CH4*, in the dose and purge of H2. Its barrier on the bare face is 1.28 eV. Made ten times faster both ways, it raises the growth a few cycles later from 0.0051 to 1.9, the most of 37 tried that pile up no residue. Over the last 20 of 200 more cycles the mean growth is 1.9 with that haste, and 0.0051 without."}}, "optB88-vdW": {"outcomes": {"50 to 150 °C": "no growth of Ru, with solid RuO2 favoured", "175 to 325 °C": "no growth of Ru, with solid C favoured", "350 °C": "self-limited growth, with solid C favoured", "375 to 650 °C": "self-limited growth"}, "°C": [100, 150, 200, 250, 300, 350, 400], "Ru in a cycle": [0, 0, 0, 0, 0, 0.38, 2.2], "Ru from the precursor alone, with no sink for its carbon": [0, 0, 0, 0, 0, 0, 0], "Ru from the precursor alone, if its residues can form solids, and its carbon graphite, with no barrier": [0, 0, 0, 0, 0, 0, 2.2], "where_the_layer_swings_from_cycle_to_cycle_so_that_the_last_ones'_mean_is_given": "325 to 375 °C", "C left in broken ligands by its first dose": [15, 20, 20, 19, 18, 18, 18], "at_325_°C_where_the_cycles_give_no_growth": {"left_on_each_nm2": {"CCHCHC*": 4.2, "O*": 3.8, "CCHCH2CCCHCHC*": 0.069}}}, "RPBE": {"outcomes": {"50 to 150 °C": "no growth of Ru, with solid RuO2 favoured", "175 °C": "no growth of Ru", "200 to 350 °C": "no growth of Ru, with solid C favoured", "375 °C": "etching, with solid C favoured", "400 °C": "no growth of Ru", "425 °C": "self-limited growth", "450 °C": "no growth of Ru", "475 to 650 °C": "etching"}, "°C": [100, 150, 200, 250, 300, 350, 400], "Ru in a cycle": [0, 0, 0, 0, 0, -0.13, 0.0055], "Ru from the precursor alone, with no sink for its carbon": [0, 0.017, 0, 0, 0, 0, 0], "Ru from the precursor alone, if its residues can form solids, and its carbon graphite, with no barrier": [0, 0.017, 0, 0, 0, 0, 0], "where_the_layer_swings_from_cycle_to_cycle_so_that_the_last_ones'_mean_is_given": "350 to 400 °C", "C left in broken ligands by its first dose": [14, 19, 19, 19, 19, 19, 18], "at_400_°C_where_the_cycles_give_no_growth": {"left_on_each_nm2": {"O*": 2.7, "CCHCHC*": 2.0, "CCHCHCC*": 0.1, "CCHC*": 0.073}}}, "rev-vdW-DF2, if every adsorbate crowds every other": {"50 to 150 °C": "no growth of Ru, with solid RuO2 favoured", "175 °C": "no growth of Ru", "200 to 375 °C": "no growth of Ru, with solid C favoured", "400 to 550 °C": "self-limited growth, with solid C favoured", "575 to 650 °C": "self-limited growth"}}, "one_simulated_cycle": {"about": "Cycle 3 of rev-vdW-DF2's simulation at 350 °C, on each nm². Only the largest amounts are given.", "doses": [{"dose": "Ru(cod)(CO)3", "gases_given_off_less_taken_up": {"H2(g)": 8.8, "CO(g)": 6.6, "Ru(cod)(CO)3(g)": -2.2}, "left_after_its_purge": {"CCHCHC*": 4.2, "O*": 3.2, "CCHCHCC*": 0.099, "CCHC*": 0.08}}, {"dose": "O2", "gases_given_off_less_taken_up": {"O2(g)": -24, "CO2(g)": 18, "H2(g)": 4.0, "H2O(g)": 0.36}, "left_after_its_purge": {"O*": 16}}, {"dose": "H2", "gases_given_off_less_taken_up": {"H2(g)": -13, "H2O(g)": 13}, "left_after_its_purge": {"O*": 3.2}}]}, "simulated_window_up_to_400_°C": {"rev-vdW-DF2": "300 to 400 °C", "r²SCAN+rVV10": "325 to 400 °C", "optB88-vdW": "375 to 400 °C", "RPBE": "none", "agreement": "The functionals disagree on whether there is one.", "rev-vdW-DF2, if every adsorbate crowds every other": "none", "what the precursor's own deposition leaves of each window if its carbon can also become graphite with no barrier": {"rev-vdW-DF2": "300 °C", "r²SCAN+rVV10": "325 °C", "optB88-vdW": "375 °C"}, "caveat": "Within rev-vdW-DF2's window, a long dose of the precursor by itself favours solid C. It might go on decomposing on that solid, which the model can't show, so a real window may end far lower.", "solids_within_a_cycle": "At 350 °C rev-vdW-DF2 favours solid C after Ru(cod)(CO)3, by 0.88 eV an atom; and RuO2 after O2, by 0.64 eV an atom. The model keeps such atoms on top, for another dose to remove, so a real film may be less pure, or that solid.", "self-limited growth, without the window's other conditions": {"rev-vdW-DF2": "300 to 400 °C", "r²SCAN+rVV10": "325 to 400 °C", "optB88-vdW": "350 to 400 °C", "RPBE": "none"}}}